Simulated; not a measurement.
{"material": "P-3m1 PtSe₂(0001) on Ia-3 Sc₂O₃(110)", "family": "metals on semiconductors and insulators", "design": {"substrate": "Sc2O3", "film": "PtSe2", "fit": 1}, "method": "One abrupt interface between two stoichiometric slabs in vacuum, at 0 K, with the film strained to the substrate. Indices are on the axes of each space group's standard setting. Each crystal was relaxed beforehand in r²SCAN+rVV10 in VASP. The learned potential PET-MAD ranked its faces and endings, and with D3 chose the arrangement, and but for magnetic metals and some other magnets set the film's thinning and inner displacements and each slab's far face, which DFT holds as they are. r²SCAN+rVV10 in our DFT code (PAW, 480 eV, dipole correction) relaxed up to 6 Å on each side of the interface, and the same atoms of each slab alone, for up to three pairs of endings. The values are those of the pair with the highest work of separation less the cost of its two cuts, which is the potential's less what the bare slabs gain in DFT. Band edges are those of the unstrained bulk crystals in HSE06, plus any spin–orbit shift from r²SCAN in VASP, lined up by the atoms' potentials in each slab's middle, and followed to the interface along any field there.", "check_against_measurements": {"summary": "The barriers were compared with published measurements on 249 pairs, whatever face was measured and with a pair's two barriers related by its measured gap, and were 0.45 eV off for electrons and 0.53 for holes (root mean square), with the largest misses on wide gaps. Their differences between two substrates under one metal beat predicting none, though for electrons only narrowly without the gaps of over 5 eV, but those between two metals on one substrate didn't: they were 0.44 eV off against 0.38, though 70% of those measured at 0.2 eV or more had the right sign. The works were compared with those of 62 pairs, mostly from liquid drops on ceramics or glass and then raised by 28% (the median by which the solid metals' calculated surface energies exceed their liquids' measured surface tensions), and were 0.76 J/m² too high on average, most of all on nitrides, SiC and diamond, and their differences were worse than predicting none (1.04 against 0.54 J/m²). The dipole is unchecked. Where two metals' barriers were calculated to differ by 0.65 eV or more, the measured difference was typically a third of that, so a ranking of metals is the calculation's, and may not hold in real contacts. The 25 electron barriers that were calculated at 0.6 eV or less, with 1.5 eV or more for holes, were 0.5 eV too low on average. About a fifth of the library was added after this comparison: most of its magnets, ordered alloys and semimetals, every crystal of over 24 atoms, and those with Pr, Nd or a noble gas. Eleven electron barriers with those metals, seven of them Cr's, were then 0.77 eV off, or 0.43 without Cr on BN, which was 2.2 eV too low. Three more were stopped unfinished.", "properties": {"electron barrier": {"bar": "missed, with an error in a change of substrate of 0.63 eV, against a bar of 0.40 and 1.31 for predicting no change", "least_change_taken_as_resolved": "0.65 eV"}, "hole barrier": {"bar": "missed, with an error in a change of substrate of 0.80 eV, against a bar of 0.40 and 1.71 for predicting no change", "least_change_taken_as_resolved": "0.8 eV"}}, "failed": {"a barrier's change between two metals on one substrate": "an error of 0.44 eV, against a bar of 0.40 and 0.38 for predicting no change", "work of separation": "an error in a change of 1.04 J/m², against a bar of 0.45 and 0.54 for predicting no change"}}, "known_limit": "Against measurements of liquid metals on crystals with a gap, this method's works of separation did worse than predicting no change. They are those of ideal, clean faces, and can be many times the measured ones, above all on diamond, SiC and nitrides.", "warnings": ["Only those faces of Sc₂O₃ that have small cells were tried, so it may have one of lower energy.", "Nothing tests how far the two crystals would react in time, or whether this interface could be grown. Other faces, endings or oxygen contents can give very different values."], "caution": "Some of these results are doubtful; see the notes after them.", "substrate": {"formula": "Sc2O3", "space_group": "Ia-3", "lattice_lengths_A": [9.841, 9.841, 9.841], "face": "(110)", "cells_in_the_ending": 1, "outer_planes_before_relaxing": "ScO₃, Sc₃O₂ at 0.4 Å, O at 0.6 Å, Sc₃O₃ at 2.0 Å", "on_the_relaxed_bare_face": "each element's outermost atom lies at a depth of 0.0 Å for O and 0.3 Å for Sc", "hse06_gap_eV": 5.69, "r2scan_rvv10_gap_without_spin_orbit_coupling_eV": 4.42, "spin_orbit_coupling_included": false, "bare_ionisation_energy_eV": 6.65, "bare_electron_affinity_eV": 0.97}, "film": {"formula": "PtSe2", "space_group": "P-3m1", "lattice_lengths_A": [3.73, 3.73, 5.346], "face": "(0001)", "cells_in_the_ending": 1, "outer_planes_before_relaxing": "Se, Pt at 1.3 Å, Se at 2.6 Å", "on_the_relaxed_bare_face": "each element's outermost atom lies at a depth of 0.0 Å for Se and 1.3 Å for Pt", "note": "The lattice lengths are the unstrained crystal's, and the bare levels the strained film's.", "bare_work_function_eV": 4.97}, "fit": "11 cells of PtSe₂(0001) on 2 of Sc₂O₃(110), with [5-4-10] along [001], in 137.0 Å² and 339 atoms; the film is strained by +5.0% and −1.6% in the plane and −2.2% along its normal", "values": {"electron_barrier_eV": 3.62, "hole_barrier_eV": 2.07, "work_of_separation_J_per_m2": 0.46, "shortest_distance_across_A": 2.84, "interface_dipole_eV": 0.39}, "standard_errors": {"electron_barrier_eV": 0.11, "hole_barrier_eV": 0.11, "interface_dipole_eV": 0.08, "shortest_distance_across_A": 0.03}, "definitions": {"electron_barrier_eV": "The substrate's conduction edge less the Fermi level.", "hole_barrier_eV": "The Fermi level less the substrate's valence edge.", "work_of_separation_J_per_m2": "The energy to part the interface into two relaxed slabs, with the film still strained.", "shortest_distance_across_A": "The shortest distance between an atom of the substrate and one of the film.", "interface_dipole_eV": "How far joining raises the film's levels against the substrate's, from where a common vacuum level puts them.", "standard_errors": "Rough allowances for tied endings, a field in a slab, charge in r²SCAN's bands or a semimetal's gap on the k-mesh. They aren't statistical, and leave out the method's own error."}, "search": ["the learned potential PET-MAD, with D3's dispersion, relaxed 64 placings of 2 pairs of endings, and has a work of separation of 0.58 J/m² for this one", "Sc₂O₃ ends, before relaxing and in one cell of its face, in ScO₃, Sc₃O₂ at 0.4 Å, O at 0.6 Å, Sc₃O₃ at 2.0 Å", "PtSe₂ ends, before relaxing and in one cell of its face, in Se, Pt at 1.3 Å, Se at 2.6 Å"], "other_endings": ["in the same DFT with Sc₂O₃ ending in Sc₃O₃, ScO₃ at 0.4 Å, ScO₃ at 1.8 Å, Sc₃O₂ at 2.1 Å, which ranks 0.00 J/m² behind: electron barrier 3.77 eV, hole barrier 1.92 eV, dipole +0.39 eV and work of separation 0.46 J/m², with a bare ionisation energy of 6.50 eV for Sc₂O₃ and Se–O nearest across (its joined cell's furthest atom, of Se, moved 0.34 Å)", "another pair of endings ties with the first, in this ranking or in the potential's alone, so its values could have come first"], "bonding": "shortest distance across 2.84 Å (Se–Sc, the film's atom first); contacts within 1.17 times their covalent radii and 0.7 Å of both atoms' shortest: Se–Sc 5.1 per nm² at 2.84–3.20 Å", "structure": {"cell_A": [[5.682, 8.035, 0.0], [-11.364, 8.035, 0.0], [0.0, 0.0, 48.0]], "symbols": "Sc O O O Sc Sc O O O Sc O Sc O O Sc Sc O Sc O O Sc O O O Sc Sc O O O Sc O Sc O O Sc Sc O Sc O O Sc O O O Sc Sc O O O Sc O Sc O O Sc Sc O Sc O O Sc O O O Sc Sc O O O Sc O Sc O O Sc Sc O Sc O O Sc O O O Sc Sc O O O Sc O Sc O O Sc Sc O Sc O O Sc O O O Sc Sc O O O Sc O Sc O O Sc Sc O Sc O O Sc O O O Sc Sc O O O Sc O Sc O O Sc Sc O Sc O O Sc O O O Sc Sc O O O Sc O Sc O O Sc Sc O Sc O O Sc O O O Sc Sc O O O Sc O Sc O O Sc Sc O Sc O O Sc O O O Sc Sc O O O Sc O Sc O O Sc Sc O Sc O O Sc O O O Sc Sc O O O Sc O Sc O O Sc Sc O Sc O O Sc O O O Sc Sc O O O Sc O Sc O O Sc Sc O Sc O O Se Pt Se Se Pt Se Se Pt Se Se Pt Se Se Pt Se Se Pt Se Se Pt Se Se Pt Se Se Pt Se Se Pt Se Se Pt Se Se Pt Se Se Pt Se Se Pt Se Se Pt Se Se Pt Se Se Pt Se Se Pt Se Se Pt Se Se Pt Se Se Pt Se Se Pt Se Se Pt Se Se Pt Se Se Pt Se Se Pt Se Se Pt Se Se Pt Se Se Pt Se Se Pt Se Se Pt Se Se Pt Se Se Pt Se", "substrate_atoms": 240, "positions_from_the_learned_potential_A": [[-6.74, 10.98, 6.76], [0.31, 6.83, 6.64], [0.88, 1.27, 6.64], [-6.11, 9.03, 6.73], [-4.04, 9.32, 6.95], [1.64, 5.37, 6.92], [4.83, 7.36, 7.0], [-4.84, 11.33, 6.96], [-7.8, 12.74, 6.8], [-1.62, 7.32, 7.09], [0.82, 4.05, 8.12], [-7.28, 8.19, 8.14], [-7.83, 10.31, 8.28], [-4.99, 13.75, 8.43], [1.43, 2.04, 8.45], [-7.04, 14.06, 8.38], [2.2, 6.37, 8.55], [-1.22, 3.91, 8.74], [-3.48, 9.86, 8.81], [-9.35, 8.08, 8.8], [1.65, 4.88, 10.02], [4.86, 7.3, 10.06], [-6.51, 8.75, 10.04], [-7.59, 12.83, 10.13], [-7.3, 10.77, 10.26], [-1.64, 6.75, 10.23], [-5.27, 11.19, 10.32], [1.9, 2.85, 10.39], [-0.4, 5.02, 10.39], [-4.48, 9.17, 10.48], [-0.67, 7.93, 11.63], [4.06, 6.17, 11.7], [1.9, 5.99, 11.7], [-0.41, 2.16, 11.88], [-1.42, 4.02, 11.95], [-7.1, 8.04, 11.95], [-5.27, 13.92, 12.02], [-9.74, 9.9, 12.2], [-7.58, 10.08, 12.2], [-5.01, 8.14, 12.27], [-1.22, 6.89, 13.44], [-5.27, 11.06, 13.53], [-7.58, 13.25, 13.53], [-0.41, 4.89, 13.6], [1.62, 5.31, 13.69], [-4.06, 9.33, 13.69], [1.9, 3.25, 13.78], [0.82, 7.31, 13.85], [-10.55, 8.76, 13.85], [-7.31, 11.19, 13.94], [3.66, 8.03, 15.11], [-4.46, 12.2, 15.18], [-2.17, 6.26, 15.18], [-7.85, 9.71, 15.35], [4.26, 6.03, 15.43], [1.42, 2.01, 15.43], [-0.67, 2.34, 15.5], [1.62, 7.89, 15.68], [2.17, 5.8, 15.68], [-6.5, 12.06, 15.75], [-4.06, 8.9, 16.92], [2.02, 3.29, 17.0], [-0.82, 4.74, 17.01], [-10.43, 8.8, 17.08], [-1.62, 6.74, 17.17], [-7.31, 10.76, 17.17], [0.41, 7.17, 17.26], [4.74, 6.84, 17.33], [-6.09, 9.03, 17.33], [1.22, 5.17, 17.42], [-6.35, 11.95, 18.59], [1.22, 2.15, 18.66], [-3.78, 10.0, 18.66], [2.43, 6.17, 18.83], [-7.1, 8.04, 18.91], [-1.42, 4.02, 18.91], [-8.11, 9.9, 18.98], [-6.9, 13.92, 19.16], [-1.9, 6.07, 19.16], [0.67, 4.12, 19.23], [-6.9, 10.91, 20.4], [0.41, 7.04, 20.48], [-10.43, 9.24, 20.49], [-6.09, 8.9, 20.56], [-4.06, 9.33, 20.65], [1.62, 5.31, 20.65], [4.74, 7.27, 20.74], [-4.86, 11.33, 20.81], [-7.7, 12.78, 20.81], [-1.62, 7.17, 20.9], [0.79, 4.04, 22.04], [-7.31, 8.19, 22.13], [-7.86, 10.27, 22.1], [-5.0, 13.73, 22.31], [1.42, 2.01, 22.36], [-7.09, 14.06, 22.36], [2.17, 6.36, 22.43], [-1.2, 3.88, 22.6], [-3.51, 9.82, 22.63], [-9.35, 8.04, 22.71], [1.65, 4.92, 23.88], [4.88, 7.31, 23.95], [-6.47, 8.81, 23.92], [-7.59, 12.83, 23.95], [-7.28, 10.8, 24.12], [-1.65, 6.73, 24.23], [-5.21, 11.19, 24.24], [1.89, 2.84, 24.21], [-0.42, 5.0, 24.31], [-4.4, 9.22, 24.51], [-0.7, 7.94, 25.55], [4.04, 6.23, 25.51], [1.94, 6.03, 25.5], [-0.35, 2.24, 25.81], [-1.42, 4.01, 25.73], [1.48, 8.03, 25.69], [-5.4, 13.69, 25.84], [-9.69, 9.87, 25.92], [-7.66, 10.15, 25.99], [-5.09, 8.13, 26.13], [-3.9, 2.94, 6.76], [-8.21, 6.83, 6.64], [-1.96, 9.31, 6.64], [2.41, 9.03, 6.73], [-1.2, 1.28, 6.95], [-6.88, 5.37, 6.92], [-3.7, 7.36, 7.0], [-2.0, 3.29, 6.96], [-4.96, 4.7, 6.8], [-10.14, 7.32, 7.09], [-2.02, 12.08, 8.12], [1.24, 8.19, 8.14], [0.69, 10.31, 8.28], [-2.15, 5.71, 8.43], [-1.41, 10.08, 8.45], [-4.2, 6.02, 8.38], [-6.32, 6.37, 8.55], [-4.06, 11.95, 8.74], [-0.64, 1.82, 8.81], [-0.83, 8.08, 8.8], [-6.88, 4.88, 10.02], [-3.66, 7.3, 10.06], [2.01, 8.75, 10.04], [-4.75, 4.79, 10.13], [1.22, 10.77, 10.26], [-4.48, 14.79, 10.23], [-2.43, 3.16, 10.32], [-0.94, 10.89, 10.39], [-3.24, 13.06, 10.39], [4.05, 9.17, 10.48], [-9.19, 7.93, 11.63], [-4.46, 6.17, 11.7], [-6.62, 5.99, 11.7], [-3.25, 10.19, 11.88], [-4.26, 12.05, 11.95], [1.42, 8.04, 11.95], [-2.43, 5.88, 12.02], [-1.22, 9.9, 12.2], [0.94, 10.08, 12.2], [3.51, 8.14, 12.27], [-9.74, 6.89, 13.44], [-2.43, 3.02, 13.53], [-4.74, 5.22, 13.53], [-3.25, 12.92, 13.6], [-6.9, 5.31, 13.69], [-1.22, 1.29, 13.69], [-0.94, 11.28, 13.78], [-7.7, 7.31, 13.85], [-2.02, 8.76, 13.85], [-4.46, 3.16, 13.94], [-4.86, 8.03, 15.11], [-1.62, 4.16, 15.18], [-5.01, 14.29, 15.18], [0.67, 9.71, 15.35], [-4.26, 6.03, 15.43], [-1.42, 10.04, 15.43], [-3.51, 10.37, 15.5], [-6.9, 7.89, 15.68], [-6.35, 5.8, 15.68], [-3.66, 4.02, 15.75], [-1.22, 0.86, 16.92], [-0.82, 11.33, 17.0], [-3.66, 12.78, 17.01], [-1.9, 8.8, 17.08], [-4.46, 14.78, 17.17], [1.22, 10.76, 17.17], [-8.11, 7.17, 17.26], [-3.78, 6.84, 17.33], [2.43, 9.03, 17.33], [-7.31, 5.17, 17.42], [-3.51, 3.92, 18.59], [-1.62, 10.19, 18.66], [-0.94, 1.97, 18.66], [-6.09, 6.17, 18.83], [1.42, 8.04, 18.91], [-4.26, 12.05, 18.91], [0.41, 9.9, 18.98], [-4.06, 5.88, 19.16], [-4.74, 14.1, 19.16], [-2.17, 12.15, 19.23], [-4.06, 2.87, 20.4], [-8.11, 7.04, 20.48], [-1.9, 9.24, 20.49], [2.43, 8.9, 20.56], [-1.22, 1.29, 20.65], [-6.9, 5.31, 20.65], [-3.78, 7.27, 20.74], [-2.02, 3.29, 20.81], [-4.86, 4.74, 20.81], [-10.15, 7.17, 20.9], [-2.04, 12.07, 22.04], [1.21, 8.19, 22.13], [0.66, 10.26, 22.1], [-2.17, 5.7, 22.32], [-1.42, 10.04, 22.36], [-4.25, 6.03, 22.38], [-6.34, 6.37, 22.42], [-4.04, 11.91, 22.59], [-0.66, 1.79, 22.62], [-0.83, 8.03, 22.72], [-6.86, 4.93, 23.86], [-3.66, 7.33, 23.99], [2.07, 8.79, 23.89], [-4.75, 4.8, 23.97], [1.24, 10.78, 24.11], [-4.48, 14.79, 24.21], [-2.38, 3.14, 24.22], [-0.92, 10.87, 24.2], [-3.24, 13.07, 24.27], [-1.55, 1.16, 24.48], [-9.24, 8.0, 25.52], [-4.53, 6.26, 25.55], [-6.62, 6.08, 25.48], [-3.14, 10.31, 25.81], [-4.19, 12.11, 25.7], [-7.09, 8.07, 25.71], [-2.62, 5.6, 25.86], [-1.12, 9.82, 25.88], [0.91, 10.06, 25.97], [3.49, 8.09, 26.07], [-1.94, 9.15, 41.36], [0.11, 8.38, 40.09], [-1.45, 6.89, 38.83], [-1.99, 8.96, 36.18], [0.06, 8.2, 34.9], [-1.5, 6.72, 33.63], [-2.08, 8.76, 31.09], [0.0, 8.0, 29.83], [-1.53, 6.56, 28.5], [-5.56, 8.42, 41.36], [-3.5, 7.65, 40.09], [-5.07, 6.16, 38.83], [-5.61, 8.23, 36.18], [-3.55, 7.47, 34.9], [-5.11, 5.99, 33.63], [-5.67, 8.02, 31.01], [-3.6, 7.27, 29.78], [-5.13, 5.76, 28.49], [-6.59, 4.77, 41.36], [-4.54, 4.0, 40.09], [-0.42, 10.54, 38.83], [-0.96, 12.62, 36.18], [-4.59, 3.82, 34.9], [-0.46, 10.37, 33.63], [-0.97, 12.43, 31.05], [-4.61, 3.63, 29.74], [-0.58, 10.16, 28.62], [-8.14, 11.34, 41.36], [-6.09, 10.58, 40.09], [-7.65, 9.08, 38.83], [-8.19, 11.15, 36.18], [-6.14, 10.4, 34.9], [-7.7, 8.91, 33.63], [-8.26, 10.97, 30.98], [-6.18, 10.18, 29.76], [-7.69, 8.64, 28.51], [-9.17, 7.69, 41.36], [-7.12, 6.92, 40.09], [-3.0, 13.46, 38.83], [-9.23, 7.5, 36.18], [-7.17, 6.74, 34.9], [-3.05, 13.29, 33.63], [-9.27, 7.31, 30.97], [-7.21, 6.52, 29.73], [-3.12, 13.02, 28.49], [-4.53, 12.07, 41.36], [-2.47, 11.31, 40.09], [-4.03, 9.81, 38.83], [-4.58, 11.88, 36.18], [-2.52, 11.13, 34.9], [-4.08, 9.64, 33.63], [-4.67, 11.7, 31.05], [-2.6, 10.92, 29.84], [-4.12, 9.44, 28.54], [0.64, 6.23, 41.36], [2.69, 5.46, 40.09], [1.13, 3.97, 38.83], [0.59, 6.04, 36.18], [2.64, 5.28, 34.9], [1.09, 3.79, 33.63], [0.55, 5.83, 30.99], [2.61, 5.09, 29.71], [1.08, 3.61, 28.42], [-0.39, 2.58, 41.36], [-9.7, 9.85, 40.09], [0.1, 0.32, 38.83], [-0.44, 2.39, 36.18], [-9.75, 9.67, 34.9], [0.05, 0.14, 33.63], [-0.46, 2.18, 30.94], [-9.8, 9.45, 29.67], [-5.7, 15.98, 28.41], [4.26, 6.96, 41.36], [-5.05, 14.23, 40.09], [-6.62, 12.73, 38.83], [4.2, 6.77, 36.18], [-5.1, 14.05, 34.9], [-6.66, 12.56, 33.63], [4.16, 6.6, 30.98], [-5.16, 13.85, 29.73], [-6.69, 12.34, 28.46], [-2.98, 5.5, 41.36], [-0.92, 4.73, 40.09], [-2.48, 3.24, 38.83], [-3.03, 5.31, 36.18], [-0.97, 4.55, 34.9], [-2.53, 3.06, 33.63], [-3.03, 5.09, 30.98], [-1.01, 4.35, 29.68], [-2.59, 2.86, 28.42], [1.67, 9.88, 41.36], [3.73, 9.12, 40.09], [2.17, 7.62, 38.83], [1.62, 9.69, 36.18], [3.68, 8.94, 34.9], [2.12, 7.45, 33.63], [1.62, 9.52, 31.04], [3.64, 8.75, 29.71], [2.02, 7.28, 28.53]], "relaxed_positions_A": [[-6.74, 10.98, 6.76], [0.31, 6.83, 6.64], [0.88, 1.27, 6.64], [-6.11, 9.03, 6.73], [-4.04, 9.32, 6.95], [1.64, 5.37, 6.92], [4.83, 7.36, 7.0], [-4.84, 11.33, 6.96], [-7.8, 12.74, 6.8], [-1.62, 7.32, 7.09], [0.82, 4.05, 8.12], [-7.28, 8.19, 8.14], [-7.83, 10.31, 8.28], [-4.99, 13.75, 8.43], [1.43, 2.04, 8.45], [-7.04, 14.06, 8.38], [2.2, 6.37, 8.55], [-1.22, 3.91, 8.74], [-3.48, 9.86, 8.81], [-9.35, 8.08, 8.8], [1.65, 4.88, 10.02], [4.86, 7.3, 10.06], [-6.51, 8.75, 10.04], [-7.59, 12.83, 10.13], [-7.3, 10.77, 10.26], [-1.64, 6.75, 10.23], [-5.27, 11.19, 10.32], [1.9, 2.85, 10.39], [-0.4, 5.02, 10.39], [-4.48, 9.17, 10.48], [-0.67, 7.93, 11.63], [4.06, 6.17, 11.7], [1.9, 5.99, 11.7], [-0.41, 2.16, 11.88], [-1.42, 4.02, 11.95], [-7.1, 8.04, 11.95], [-5.27, 13.92, 12.02], [-9.74, 9.9, 12.2], [-7.58, 10.08, 12.2], [-5.01, 8.14, 12.27], [-1.22, 6.89, 13.44], [-5.27, 11.06, 13.53], [-7.58, 13.25, 13.53], [-0.41, 4.89, 13.6], [1.62, 5.31, 13.69], [-4.06, 9.33, 13.69], [1.9, 3.25, 13.78], [0.82, 7.31, 13.85], [-10.55, 8.76, 13.85], [-7.31, 11.19, 13.94], [3.66, 8.03, 15.11], [-4.46, 12.2, 15.18], [-2.17, 6.26, 15.18], [-7.85, 9.71, 15.35], [4.26, 6.03, 15.43], [1.42, 2.01, 15.43], [-0.67, 2.34, 15.5], [1.62, 7.89, 15.68], [2.17, 5.8, 15.68], [-6.5, 12.06, 15.75], [-4.06, 8.9, 16.92], [2.02, 3.29, 17.0], [-0.82, 4.74, 17.01], [-10.43, 8.8, 17.08], [-1.62, 6.74, 17.17], [-7.31, 10.76, 17.17], [0.41, 7.17, 17.26], [4.74, 6.84, 17.33], [-6.09, 9.03, 17.33], [1.22, 5.17, 17.42], [-6.35, 11.95, 18.59], [1.22, 2.15, 18.66], [-3.78, 10.0, 18.66], [2.43, 6.17, 18.83], [-7.1, 8.04, 18.91], [-1.42, 4.02, 18.91], [-8.11, 9.9, 18.98], [-6.9, 13.92, 19.16], [-1.9, 6.07, 19.16], [0.67, 4.12, 19.23], [-6.9, 10.91, 20.4], [0.41, 7.04, 20.48], [-10.43, 9.24, 20.49], [-6.09, 8.9, 20.56], [-4.06, 9.33, 20.65], [1.62, 5.31, 20.65], [4.74, 7.27, 20.74], [-4.86, 11.33, 20.81], [-7.7, 12.78, 20.81], [-1.62, 7.17, 20.9], [0.8, 4.03, 22.05], [-7.31, 8.19, 22.12], [-7.85, 10.27, 22.12], [-5.01, 13.74, 22.32], [1.42, 2.01, 22.35], [-7.09, 14.06, 22.35], [2.17, 6.37, 22.43], [-1.2, 3.87, 22.59], [-3.51, 9.82, 22.65], [-9.35, 8.04, 22.71], [1.65, 4.92, 23.87], [4.87, 7.32, 23.96], [-6.47, 8.81, 23.93], [-7.59, 12.83, 23.95], [-7.29, 10.8, 24.12], [-1.65, 6.73, 24.21], [-5.22, 11.19, 24.24], [1.9, 2.83, 24.21], [-0.43, 5.01, 24.31], [-4.4, 9.22, 24.51], [-0.7, 7.94, 25.55], [4.04, 6.23, 25.5], [1.95, 6.03, 25.51], [-0.35, 2.26, 25.83], [-1.43, 4.01, 25.7], [1.48, 8.03, 25.69], [-5.41, 13.68, 25.86], [-9.69, 9.88, 25.91], [-7.67, 10.16, 26.03], [-5.09, 8.14, 26.16], [-3.9, 2.94, 6.76], [-8.21, 6.83, 6.64], [-1.96, 9.31, 6.64], [2.41, 9.03, 6.73], [-1.2, 1.28, 6.95], [-6.88, 5.37, 6.92], [-3.7, 7.36, 7.0], [-2.0, 3.29, 6.96], [-4.96, 4.7, 6.8], [-10.14, 7.32, 7.09], [-2.02, 12.08, 8.12], [1.24, 8.19, 8.14], [0.69, 10.31, 8.28], [-2.15, 5.71, 8.43], [-1.41, 10.08, 8.45], [-4.2, 6.02, 8.38], [-6.32, 6.37, 8.55], [-4.06, 11.95, 8.74], [-0.64, 1.82, 8.81], [-0.83, 8.08, 8.8], [-6.88, 4.88, 10.02], [-3.66, 7.3, 10.06], [2.01, 8.75, 10.04], [-4.75, 4.79, 10.13], [1.22, 10.77, 10.26], [-4.48, 14.79, 10.23], [-2.43, 3.16, 10.32], [-0.94, 10.89, 10.39], [-3.24, 13.06, 10.39], [4.05, 9.17, 10.48], [-9.19, 7.93, 11.63], [-4.46, 6.17, 11.7], [-6.62, 5.99, 11.7], [-3.25, 10.19, 11.88], [-4.26, 12.05, 11.95], [1.42, 8.04, 11.95], [-2.43, 5.88, 12.02], [-1.22, 9.9, 12.2], [0.94, 10.08, 12.2], [3.51, 8.14, 12.27], [-9.74, 6.89, 13.44], [-2.43, 3.02, 13.53], [-4.74, 5.22, 13.53], [-3.25, 12.92, 13.6], [-6.9, 5.31, 13.69], [-1.22, 1.29, 13.69], [-0.94, 11.28, 13.78], [-7.7, 7.31, 13.85], [-2.02, 8.76, 13.85], [-4.46, 3.16, 13.94], [-4.86, 8.03, 15.11], [-1.62, 4.16, 15.18], [-5.01, 14.29, 15.18], [0.67, 9.71, 15.35], [-4.26, 6.03, 15.43], [-1.42, 10.04, 15.43], [-3.51, 10.37, 15.5], [-6.9, 7.89, 15.68], [-6.35, 5.8, 15.68], [-3.66, 4.02, 15.75], [-1.22, 0.86, 16.92], [-0.82, 11.33, 17.0], [-3.66, 12.78, 17.01], [-1.9, 8.8, 17.08], [-4.46, 14.78, 17.17], [1.22, 10.76, 17.17], [-8.11, 7.17, 17.26], [-3.78, 6.84, 17.33], [2.43, 9.03, 17.33], [-7.31, 5.17, 17.42], [-3.51, 3.92, 18.59], [-1.62, 10.19, 18.66], [-0.94, 1.97, 18.66], [-6.09, 6.17, 18.83], [1.42, 8.04, 18.91], [-4.26, 12.05, 18.91], [0.41, 9.9, 18.98], [-4.06, 5.88, 19.16], [-4.74, 14.1, 19.16], [-2.17, 12.15, 19.23], [-4.06, 2.87, 20.4], [-8.11, 7.04, 20.48], [-1.9, 9.24, 20.49], [2.43, 8.9, 20.56], [-1.22, 1.29, 20.65], [-6.9, 5.31, 20.65], [-3.78, 7.27, 20.74], [-2.02, 3.29, 20.81], [-4.86, 4.74, 20.81], [-10.15, 7.17, 20.9], [-2.04, 12.06, 22.05], [1.21, 8.18, 22.12], [0.67, 10.26, 22.11], [-2.17, 5.7, 22.33], [-1.42, 10.04, 22.35], [-4.25, 6.03, 22.37], [-6.34, 6.38, 22.43], [-4.04, 11.91, 22.59], [-0.66, 1.79, 22.64], [-0.83, 8.03, 22.73], [-6.86, 4.93, 23.86], [-3.66, 7.33, 24.01], [2.07, 8.79, 23.91], [-4.75, 4.8, 23.98], [1.23, 10.78, 24.11], [-4.48, 14.79, 24.2], [-2.39, 3.14, 24.22], [-0.92, 10.87, 24.21], [-3.25, 13.07, 24.28], [-1.56, 1.16, 24.48], [-9.24, 8.01, 25.53], [-4.53, 6.25, 25.55], [-6.62, 6.09, 25.49], [-3.15, 10.32, 25.83], [-4.2, 12.11, 25.69], [-7.09, 8.07, 25.7], [-2.63, 5.59, 25.91], [-1.12, 9.82, 25.88], [0.91, 10.06, 26.0], [3.48, 8.1, 26.11], [-1.96, 9.13, 41.35], [0.1, 8.37, 40.07], [-1.46, 6.87, 38.81], [-2.01, 8.95, 36.16], [0.05, 8.19, 34.89], [-1.51, 6.7, 33.62], [-2.1, 8.74, 31.13], [-0.02, 7.98, 29.88], [-1.54, 6.55, 28.51], [-5.57, 8.4, 41.35], [-3.52, 7.64, 40.07], [-5.08, 6.14, 38.81], [-5.62, 8.21, 36.16], [-3.57, 7.46, 34.89], [-5.13, 5.97, 33.62], [-5.68, 8.01, 31.04], [-3.61, 7.25, 29.8], [-5.16, 5.74, 28.52], [-6.61, 4.75, 41.35], [-4.55, 3.98, 40.07], [-0.43, 10.52, 38.81], [-0.97, 12.6, 36.16], [-4.6, 3.8, 34.89], [-0.48, 10.35, 33.62], [-0.99, 12.41, 31.11], [-4.64, 3.62, 29.79], [-0.6, 10.15, 28.64], [-8.16, 11.32, 41.35], [-6.1, 10.56, 40.07], [-7.66, 9.06, 38.81], [-8.21, 11.14, 36.16], [-6.15, 10.38, 34.89], [-7.71, 8.89, 33.62], [-8.28, 10.95, 31.01], [-6.2, 10.17, 29.78], [-7.71, 8.62, 28.53], [-9.19, 7.67, 41.35], [-7.13, 6.91, 40.07], [-3.01, 13.45, 38.81], [-9.24, 7.48, 36.16], [-7.18, 6.73, 34.89], [-3.06, 13.27, 33.62], [-9.3, 7.3, 31.01], [-7.23, 6.51, 29.8], [-3.12, 13.01, 28.53], [-4.54, 12.05, 41.35], [-2.49, 11.29, 40.07], [-4.05, 9.79, 38.81], [-4.59, 11.87, 36.16], [-2.53, 11.11, 34.89], [-4.09, 9.62, 33.62], [-4.69, 11.68, 31.08], [-2.62, 10.9, 29.89], [-4.12, 9.42, 28.53], [0.63, 6.21, 41.35], [2.68, 5.44, 40.07], [1.12, 3.95, 38.81], [0.57, 6.02, 36.16], [2.63, 5.26, 34.89], [1.07, 3.78, 33.62], [0.52, 5.81, 31.04], [2.58, 5.07, 29.76], [1.06, 3.6, 28.44], [-0.41, 2.56, 41.35], [-9.72, 9.83, 40.07], [0.09, 0.3, 38.81], [-0.46, 2.37, 36.16], [-9.77, 9.65, 34.89], [0.04, 0.12, 33.62], [-0.48, 2.17, 30.97], [-9.82, 9.43, 29.71], [-5.71, 15.97, 28.43], [4.24, 6.94, 41.35], [-5.07, 14.21, 40.07], [-6.63, 12.72, 38.81], [4.19, 6.75, 36.16], [-5.12, 14.03, 34.89], [-6.68, 12.54, 33.62], [4.14, 6.59, 31.01], [-5.18, 13.84, 29.76], [-6.72, 12.33, 28.48], [-2.99, 5.48, 41.35], [-0.94, 4.71, 40.07], [-2.5, 3.22, 38.81], [-3.04, 5.29, 36.16], [-0.99, 4.53, 34.89], [-2.54, 3.05, 33.62], [-3.05, 5.08, 31.02], [-1.03, 4.34, 29.73], [-2.61, 2.85, 28.44], [1.66, 9.86, 41.35], [3.71, 9.1, 40.07], [2.15, 7.6, 38.81], [1.61, 9.68, 36.16], [3.66, 8.92, 34.89], [2.1, 7.43, 33.62], [1.6, 9.51, 31.08], [3.62, 8.73, 29.73], [1.99, 7.26, 28.55]], "largest_force_eV_per_A": 0.064}, "notes_on_the_results": {"warnings": ["PtSe₂ has few states at its Fermi level, which its faces, strain or doping can therefore move, and it's calculated without spin–orbit coupling. On this k-mesh its slab shows a gap of 0.16 eV, within which that level is unsure, and the standard errors allow half of it.", "The calculated cell of PtSe₂ differs in shape from its measured one by over 5%, so the fit and the strains may not be the real crystal's."]}, "run_times": ["structure search with the learned potential PET-MAD and D3 (339 atoms): 971 s on 16 vCPUs (AMD EPYC).", "r²SCAN+rVV10 potentials and edges of a bulk crystal in our DFT code (40 atoms): 10 s on 16 vCPUs (Intel Xeon).", "HSE06 band edges of a bulk crystal in our DFT code (40 atoms): 41 s on 60 vCPUs (AMD EPYC).", "r²SCAN+rVV10 relaxation of a slab in our DFT code, 5 runs (99 to 339 atoms): 66 to 3,959 s each on 16 vCPUs (AMD EPYC, Intel Xeon).", "r²SCAN+rVV10 single point of a slab in our DFT code, 2 runs (339 atoms): 699 to 752 s each on 60 vCPUs (AMD EPYC).", "r²SCAN+rVV10 single point of a slab in our DFT code, 3 runs (99 to 240 atoms): 155 to 372 s each on 16 vCPUs (AMD EPYC, Intel Xeon)."]}